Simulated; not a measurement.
{"title": "Ligand exchange on a hydrogen-ended face, on Si(100)-(2×1), with one H on each dimer atom: MoOCl₄ binds at Si–H and loses Cl as HCl", "sort": "ligand exchange on a hydrogen-ended face", "process": "Steps of this sort occur in a precursor's half-cycle of atomic layer deposition. These molecules and this surface are one of many combinations that were calculated for comparison, and need not be a working process.", "equation": "Si–H* + MoOCl₄ → Si–MoOCl₃* + HCl", "notation": "A star marks what is bound to the surface.", "surface": "Si(100)-(2×1), with one H on each dimer atom", "molecules": ["MoOCl₄, tetrachlorooxomolybdenum", "HCl, hydrogen chloride"], "series": [{"series": "on several surfaces: MoOCl₄ binds at X–H and loses Cl as HCl", "what_changes": "the surface", "here": "Si(100)-(2×1), with one H on each dimer atom"}, {"series": "on Si(100)-(2×1), with one H on each dimer atom: MOCl₄ binds at Si–H and loses Cl as HCl", "what_changes": "the central atom M", "here": "Mo"}, {"series": "on Si(100)-(2×1), with one H on each dimer atom: a precursor of Mo binds at Si–H and loses Cl as HCl", "what_changes": "the rest of the precursor", "here": "MoOCl₄"}], "method": {"slab": "The slab was cut from the bulk crystal, with 7 atomic layers and an H-capped back. The lowest 2 layers and their H are held. The cell has r²SCAN+rVV10's own lattice constants. This is the flat monohydride, whereas a wafer that was last cleaned in HF is rougher and richer in H. For this record DFT relaxed all but the 32 held atoms of the slab's 80 (Si₅₆H₂₄), in a periodic cell of 10.87 by 10.87 Å at 90° (1.18 nm²) that is 27.5 Å high.", "dft": "Plane-wave PAW DFT in our DFT code, with a cutoff of 540 eV (around which the plane waves fade out), a 2×2 mesh of k-points shifted from Γ by 0.5 and 0.5 of a step, Gaussian smearing of 0.01 eV and a dipole correction. Each gas is one molecule in a box, at the same cutoff. Structures were converged on r²SCAN+rVV10's own forces, to 0.03 eV/Å unless a doubt says otherwise, by our optimiser, in which a learned potential only chooses the next point. Each energy is then a single point with a search for lower electronic states, magnetic ones included. The values in HSE06-D3(BJ), rev-vdW-DF2 and RPBE are such single points on r²SCAN+rVV10's structures, and not those methods' own minima or saddles. RPBE has no dispersion term, so can put a state that dispersion binds, as it does a large adsorbed molecule, far too high.", "search": "Paths were searched with the potential PET-MAD (PET-MAD-S 1.6, learned from r²SCAN without spin), with D3(BJ) added. From 2 choices of reacting atoms it relaxed 216 poses with the bonds half made, tried to climb from 28 of them to saddles, and drove the bonds from 20 other starts, and found 42 paths, repeats included. A second learned potential made 146 further searches for saddles and relaxed 200 poses of the adsorbed gas. The path that is given began as the second potential's proposal. 8 of the lowest paths were then tried in DFT. The record gives one that runs downhill from the gas if there is one, and otherwise the lowest, preferring those without side reactions. Each saddle has a negative curvature in DFT, and was followed down on both sides. A lower path, or another reaction altogether, may exist. Any barrier between the gas and the path's start wasn't searched for in DFT.", "clusters": "A value “on a cluster” is the slab's in HSE06-D3(BJ), plus the named method's less HSE06-D3(BJ)'s on H10Cl4MoOSi4, which is cut from each structure around the reacting atoms, with H on its 8 cut bonds. A gas is its own cluster. Those runs are our DFT code's, all-electron and scalar-relativistic, with the functionals in x2c-TZVPPall with added diffuse functions, and with no counterpoise correction. CCSD(T) is on restricted Hartree–Fock orbitals, with a frozen core and frozen natural orbitals, in x2c-TZVPPall, and MP2 adds the step to x2c-QZVPPall with diffuse functions, without extrapolating. Whatever the cluster leaves out, such as most of a molecule's binding by dispersion, stays the hybrid's.", "zero_point_terms": "They are harmonic, from the vibrations of 12 atoms at and around the reacting bonds, with all the others held. Each is for r²SCAN+rVV10's own states, and needn't suit a method whose value is between others.", "warnings": "The optimiser's points go through the program's interface for dynamics, which can warn of a trajectory's energy whenever the search jumps to an unrelated structure. A real change of electronic state at a given structure shows against its single point, and is then listed as a doubt."}, "known_errors": ["This sort of step hasn't been checked against measurements. Where 17 of our saddles' energies from the gas were set against experiments, mostly for small molecules on silicon and metals, r²SCAN+rVV10 was off by 0.38 eV on average (70% of their mean size), and too low in 16. On the same structures the error was 0.30 eV (55%) in rev-vdW-DF2, 0.28 eV (51%) in RPBE.", "In 97 random steps of this kind, searched with one potential, a second search with twice the tries found a path more than 0.1 eV lower, or one with no barrier, in 16, where barriers averaged 0.9 eV. Three slower ones hadn't ended, and neither search can find a mechanism that wasn't among its routes.", "On our structures, mostly of non-metals, VASP's single points repeated 133 of r²SCAN+rVV10's barriers to 0.008 eV on average (1% of their mean size), and 159 reaction energies to 0.012 eV (1%). A finer k-mesh moved such values by under 0.01 eV on average (under 1%), and by 0.17 eV at most.", "Energies are electronic ones, extrapolated to no smearing, with no zero-point, thermal or entropy terms and no spin–orbit coupling. They hold for this slab and coverage, and the slab's size wasn't varied for this case."], "doubts": ["Some of these results are doubtful; see the notes after them."], "reacting_bonds": {"site_and_mechanism": "at a SiH bonded to three Si, with that group's own hydrogen", "bonds_to_form": ["H79–Cl84", "Mo81–Si55"], "bonds_to_break": ["Si55–H79"], "bonds_free_to_break_or_stay": ["Mo81–Cl84"]}, "outcome": "One saddle was found on the path.", "values": [{"quantity": "barrier", "definition": "The energy of the saddle less that of the adsorbed complex. The path itself starts 0.51 eV above the latter, and no barrier between those two was calculated.", "eV": {"r²SCAN+rVV10": 1.09, "CCSD(T) on a cluster": null, "HSE06-D3(BJ)": 0.88, "rev-vdW-DF2": 1.06, "RPBE": 1.4, "ωB97M-V on a cluster": null}, "agreement": "The slab's 3 methods with dispersion span 0.21 eV, or 19% of r²SCAN+rVV10's value.", "zero_point_term_to_add_eV": {"r²SCAN+rVV10": -0.07}}, {"quantity": "saddle's energy from the gas", "definition": "The energy of the saddle less that of the reactants apart. It's negative where the saddle lies below the gas's level.", "eV": {"r²SCAN+rVV10": 0.34, "CCSD(T) on a cluster": null, "HSE06-D3(BJ)": 0.01, "rev-vdW-DF2": 0.32, "RPBE": 1.69, "ωB97M-V on a cluster": null}, "agreement": "The slab's 3 methods with dispersion agree on the sign, and span 0.33 eV, or 97% of r²SCAN+rVV10's value. RPBE, without dispersion, has the same sign as r²SCAN+rVV10.", "zero_point_term_to_add_eV": {"r²SCAN+rVV10": -0.07}}, {"quantity": "reverse barrier", "definition": "The energy of the saddle less that of the path's end.", "eV": {"r²SCAN+rVV10": 0.43, "CCSD(T) on a cluster": null, "HSE06-D3(BJ)": 0.55, "rev-vdW-DF2": 0.37, "RPBE": 0.42, "ωB97M-V on a cluster": null}, "agreement": "The slab's 3 methods with dispersion span 0.18 eV, or 42% of r²SCAN+rVV10's value.", "zero_point_term_to_add_eV": {"r²SCAN+rVV10": -0.07}}, {"quantity": "largest rise", "definition": "Each method's own largest rise from one state to a later one, between the reactants and the products, among the states that it calculated. In r²SCAN+rVV10 it's from the adsorbed complex to the saddle.", "eV": {"r²SCAN+rVV10": 1.09, "CCSD(T) on a cluster": null, "HSE06-D3(BJ)": 0.88, "rev-vdW-DF2": 1.06, "RPBE": 1.69, "ωB97M-V on a cluster": null}, "agreement": "The slab's 3 methods with dispersion span 0.21 eV, or 19% of r²SCAN+rVV10's value.", "zero_point_term_to_add_eV": {"r²SCAN+rVV10": -0.07}}, {"quantity": "adsorption energy", "definition": "The energy of the adsorbed complex less that of the reactants apart. It's negative where the gas binds, before it reacts. Only places near the reacting sites were searched.", "eV": {"r²SCAN+rVV10": -0.75, "CCSD(T) on a cluster": null, "HSE06-D3(BJ)": -0.87, "rev-vdW-DF2": -0.74, "RPBE": 0.29, "ωB97M-V on a cluster": null}, "agreement": "The slab's 3 methods with dispersion agree on the sign, and span 0.13 eV, or 17% of r²SCAN+rVV10's value. RPBE, without dispersion, has the opposite sign to r²SCAN+rVV10.", "zero_point_term_to_add_eV": {"r²SCAN+rVV10": 0.0}}, {"quantity": "reaction energy", "definition": "The energy of the products apart less that of the reactants apart. It's negative where the step releases energy. The surface after was relaxed from this path's end, and may not be in its lowest form.", "eV": {"r²SCAN+rVV10": 0.05, "CCSD(T) on a cluster": null, "HSE06-D3(BJ)": -0.42, "rev-vdW-DF2": 0.02, "RPBE": 0.85, "ωB97M-V on a cluster": -0.44}, "agreement": "The slab's 3 methods with dispersion disagree on the sign, and span 0.47 eV. RPBE, without dispersion, has the same sign as r²SCAN+rVV10. ωB97M-V on a cluster has the opposite sign to r²SCAN+rVV10.", "zero_point_term_to_add_eV": {"r²SCAN+rVV10": -0.05}}, {"quantity": "reaction energy to the lowest product found", "definition": "The same equation's energy, to the lowest product of a separate search over sites and conformers, which a learned potential proposed and DFT relaxed. No path to that product was calculated. This case's series take this value. Its route or site, before it relaxed: at a SiH bonded to three Si, with that group's own hydrogen. In it Si55 is bonded to Si47, Si42, Si54 and Mo81; Mo81 is bonded to O82, Cl85, Cl86, Cl83 and Si55.", "eV": {"r²SCAN+rVV10": -0.04, "HSE06-D3(BJ)": -0.39, "rev-vdW-DF2": -0.08, "RPBE": 0.64}, "agreement": "The slab's 3 methods with dispersion agree on the sign, and span 0.35 eV. RPBE, without dispersion, has the opposite sign to r²SCAN+rVV10."}, {"quantity": "reaction energy before anything leaves", "definition": "The energy of the path's end less that of the reactants apart.", "eV": {"r²SCAN+rVV10": -0.09, "CCSD(T) on a cluster": null, "HSE06-D3(BJ)": -0.54, "rev-vdW-DF2": -0.05, "RPBE": 1.28, "ωB97M-V on a cluster": -0.59}, "agreement": "The slab's 3 methods with dispersion agree on the sign, and span 0.49 eV. RPBE, without dispersion, has the opposite sign to r²SCAN+rVV10.", "zero_point_term_to_add_eV": {"r²SCAN+rVV10": 0.0}}, {"quantity": "desorption energy of what leaves", "definition": "The energy of the products apart less that of the path's end. It includes the surface's relaxation afterwards, and no barrier to it was searched for.", "eV": {"r²SCAN+rVV10": 0.14, "CCSD(T) on a cluster": null, "HSE06-D3(BJ)": 0.12, "rev-vdW-DF2": 0.07, "RPBE": -0.43, "ωB97M-V on a cluster": 0.15}, "agreement": "The slab's 3 methods with dispersion agree on the sign, and span 0.07 eV, or 50% of r²SCAN+rVV10's value. RPBE, without dispersion, has the opposite sign to r²SCAN+rVV10.", "zero_point_term_to_add_eV": {"r²SCAN+rVV10": -0.05}}], "rate_constants": {"about": "log₁₀ of rates in s⁻¹ over one saddle at one site, by harmonic transition-state theory. Each takes its method's energies, and r²SCAN+rVV10's quantum vibrations of the atoms that the zero-point terms cover, with those under 50 cm⁻¹ raised to that. The spread is that of the methods with dispersion. It isn't the whole error, since tunnelling, other paths, anharmonic motion and the other atoms' entropy are left out. None is given where a barrier is too low for the theory, or from a molecule that the method binds by under 3kT. They haven't been checked against measurements, and aren't rates of growth or etching.", "tables": [{"of": "From the gas over the saddle. It's for a free site and an ideal gas at 1 Torr, and holds while adsorbed molecules mostly desorb again. None is given where they would mostly fill the site.", "rates": [{"celsius": 100, "log10_per_second": {"r²SCAN+rVV10": -3.8, "HSE06-D3(BJ)": 0.6, "rev-vdW-DF2": -3.6, "RPBE": -22.1}, "spread_in_decades": 4.4}, {"celsius": 200, "log10_per_second": {"r²SCAN+rVV10": -2.8, "HSE06-D3(BJ)": 0.6, "rev-vdW-DF2": -2.7, "RPBE": -17.3}, "spread_in_decades": 3.4}, {"celsius": 300, "log10_per_second": {"r²SCAN+rVV10": -2.2, "HSE06-D3(BJ)": 0.7, "rev-vdW-DF2": -2.0, "RPBE": -14.1}, "spread_in_decades": 2.9}, {"celsius": 400, "log10_per_second": {"r²SCAN+rVV10": -1.7, "HSE06-D3(BJ)": 0.8, "rev-vdW-DF2": -1.6, "RPBE": -11.8}, "spread_in_decades": 2.5}]}, {"of": "From the adsorbed complex over the saddle. The molecule can desorb instead, so this doesn't rank gases by how readily they react.", "rates": [{"celsius": 100, "log10_per_second": {"r²SCAN+rVV10": -1.5, "HSE06-D3(BJ)": 1.4, "rev-vdW-DF2": -1.1, "RPBE": null}, "spread_in_decades": 2.9}, {"celsius": 200, "log10_per_second": {"r²SCAN+rVV10": 1.4, "HSE06-D3(BJ)": 3.7, "rev-vdW-DF2": 1.7, "RPBE": null}, "spread_in_decades": 2.3}, {"celsius": 300, "log10_per_second": {"r²SCAN+rVV10": 3.3, "HSE06-D3(BJ)": 5.2, "rev-vdW-DF2": 3.6, "RPBE": null}, "spread_in_decades": 1.9}, {"celsius": 400, "log10_per_second": {"r²SCAN+rVV10": 4.7, "HSE06-D3(BJ)": 6.3, "rev-vdW-DF2": 4.9, "RPBE": null}, "spread_in_decades": 1.6}]}]}, "notes": ["CCSD(T) on a cluster gave no energy for the arriving gas, the saddle, the path's end, the adsorbed complex and the surface after the step. Its T₁ diagnostic of 0.026 is too large for one reference to be trusted.", "HSE06-D3(BJ)'s values, and those on a cluster that build on them, are less sure, since the program warned of the saddle and the adsorbed complex (dispersion reference change, gap may close, unstable filling).", "ωB97M-V on a cluster gave no energy for the saddle and the adsorbed complex. The program warned that its cluster's electronic state or energy is doubtful."], "states": {"about": "All of these are r²SCAN+rVV10's, unless a key names another method. An atom's number is its place in the cell, and a bonded neighbour is any atom within about 1.3 times the sum of the covalent radii, which at a saddle can be a mere contact. Energies count from the surface before the step, with any arriving gas far away. An imaginary wavenumber is from DFT's curvature along a direction that the optimiser's model gave, so its size is a lower limit. Stiff vibrations are the harmonic ones above 1300 cm⁻¹, of the atoms around the reacting bonds alone. Bader's charges are left out where their basins were doubtful, and on a slab with covalent bonds between like atoms, where their signs can mislead. Löwdin's are on another scale, and are too positive by the electrons that their orbitals miss, as their mean shows. Atoms' moments are Hirshfeld's. A slab's gap and edges are those of the whole thin slab at its k-points, surface states and underside included, so they aren't the material's own. Those points omit Γ, so they can overstate even the slab's gap, and serve only to compare states. Where a molecule has no bound empty level, its LUMO is a state of its box. The dipole is the whole cell's, and is positive where its positive end is on top.", "in_order": [{"state": "the surface before the step", "is": "a minimum", "lengths_Å": {"Si55–H79": 1.49}, "stiff_vibrations_per_cm": [2155, 2161], "bonded_neighbours_Å": {"Si55": "H79 1.49, Si42 2.36, Si47 2.36, Si54 2.41", "H79": "Si55 1.49"}, "loewdin_charges_e": {"Si55": 0.15, "H79": -0.04, "mean of all atoms": 0.04}, "gap_eV": {"r²SCAN+rVV10": 1.69, "HSE06-D3(BJ)": 2.12}, "band_edges_from_the_vacuum_eV": {"r²SCAN+rVV10": {"highest_filled": -5.24, "lowest_empty": -3.56}, "HSE06-D3(BJ)": {"highest_filled": -5.49, "lowest_empty": -3.37}}, "dipole_e_Å": 0.04}, {"state": "the arriving gas", "is": "a molecule of MoOCl₄", "lengths_Å": {"Mo81–Cl84": 2.29}, "bonded_neighbours_Å": {"Mo81": "O82 1.65, Cl86 2.29, Cl83 2.29, Cl85 2.29, Cl84 2.29", "Cl84": "Mo81 2.29"}, "loewdin_charges_e": {"Mo81": 1.43, "Cl84": -0.23, "mean of all atoms": 0.04}, "homo_lumo_gap_eV": {"r²SCAN+rVV10": 1.66, "HSE06-D3(BJ)": 2.49}}, {"state": "the adsorbed complex", "is": "a minimum off the path, the lowest that was found with the gas whole, which may lie at another site", "energy_eV": -0.75, "lengths_Å": {"Mo81–Cl84": 2.33, "Mo81–H79": 2.23, "Mo81–Si55": 3.71}, "stiff_vibrations_per_cm": [2178, 2259], "bonded_neighbours_Å": {"Si55": "H79 1.48, Si42 2.35, Si47 2.35, Si54 2.39", "H79": "Si55 1.48", "Mo81": "O82 1.65, Cl86 2.31, Cl85 2.31, Cl84 2.33, Cl83 2.33", "Cl84": "Mo81 2.33"}, "loewdin_charges_e": {"Si55": 0.23, "H79": -0.14, "Mo81": 1.38, "Cl84": -0.31, "mean of all atoms": 0.04}, "moments_muB": {"cell": 0.0, "Mo81": 0.29}, "gap_eV": {"r²SCAN+rVV10": 0.0, "HSE06-D3(BJ)": 0.01}, "dipole_e_Å": -0.66}, {"state": "the path's start", "is": "a minimum", "energy_eV": -0.24, "lengths_Å": {"H79–Cl84": 2.94, "Mo81–Si55": 3.46, "Si55–H79": 1.5, "Mo81–Cl84": 2.31}, "other_bonds_since_the_reactants": "H79–Mo81 formed"}, {"state": "the saddle", "is": "a saddle", "energy_eV": 0.34, "lengths_Å": {"H79–Cl84": 1.52, "Mo81–Si55": 2.79, "Si55–H79": 1.84, "Mo81–Cl84": 2.65}, "angles_deg": {"Si55–H79–Cl84": 169, "Mo81–Cl84–H79": 49, "H79–Si55–Mo81": 46, "Cl84–Mo81–Si55": 76}, "imaginary_wavenumber_per_cm": 281, "stiff_vibrations_per_cm": [2190], "bonded_neighbours_Å": {"Si55": "H79 1.84, Si47 2.35, Si42 2.37, Si54 2.40, Mo81 2.79", "H79": "Cl84 1.52, Si55 1.84, Mo81 2.02", "Mo81": "O82 1.69, H79 2.02, Cl83 2.26, Cl85 2.28, Cl86 2.38, Cl84 2.65, Si55 2.79", "Cl84": "H79 1.52, Mo81 2.65"}, "loewdin_charges_e": {"Si55": 0.1, "H79": 0.11, "Mo81": 1.24, "Cl84": -0.21, "mean of all atoms": 0.04}, "gap_eV": {"r²SCAN+rVV10": 0.57, "HSE06-D3(BJ)": 0.98}, "dipole_e_Å": -0.42}, {"state": "the path's end", "is": "a minimum", "energy_eV": -0.09, "lengths_Å": {"H79–Cl84": 1.3, "Mo81–Si55": 2.59, "Si55–H79": 3.43, "Mo81–Cl84": 3.18}, "stiff_vibrations_per_cm": [2181, 2751], "bonded_neighbours_Å": {"Si55": "Si47 2.36, Si54 2.40, Si42 2.40, Mo81 2.59", "H79": "Cl84 1.30", "Mo81": "O82 1.68, Cl85 2.24, Cl83 2.28, Cl86 2.43, Si55 2.59", "Cl84": "H79 1.30"}, "loewdin_charges_e": {"Si55": 0.05, "H79": 0.27, "Mo81": 1.2, "Cl84": -0.12, "mean of all atoms": 0.04}, "gap_eV": {"r²SCAN+rVV10": 0.75, "HSE06-D3(BJ)": 1.23}, "dipole_e_Å": -0.28}, {"state": "the surface after the step", "is": "a minimum", "lengths_Å": {"Mo81–Si55": 2.54}, "stiff_vibrations_per_cm": [2188], "bonded_neighbours_Å": {"Si55": "Si47 2.35, Si42 2.39, Si54 2.40, Mo81 2.54", "Mo81": "O82 1.69, Cl83 2.24, Cl85 2.27, Cl86 2.39, Si55 2.54"}, "loewdin_charges_e": {"Si55": 0.06, "Mo81": 1.2, "mean of all atoms": 0.04}, "gap_eV": {"r²SCAN+rVV10": 0.67, "HSE06-D3(BJ)": 1.17}, "band_edges_from_the_vacuum_eV": {"r²SCAN+rVV10": {"highest_filled": -5.65, "lowest_empty": -4.98}, "HSE06-D3(BJ)": {"highest_filled": -5.9, "lowest_empty": -4.73}}, "dipole_e_Å": -0.22}, {"state": "the leaving gas", "is": "a molecule of HCl", "lengths_Å": {"H79–Cl84": 1.28}, "stiff_vibrations_per_cm": [2970], "bonded_neighbours_Å": {"H79": "Cl84 1.28", "Cl84": "H79 1.28"}, "loewdin_charges_e": {"H79": 0.28, "Cl84": -0.19, "mean of all atoms": 0.05}, "homo_lumo_gap_eV": {"r²SCAN+rVV10": 7.77, "HSE06-D3(BJ)": 8.29}}]}, "structures": {"about": "Positions in Å of the reacting groups and the atoms that hold them, with the vacuum along +z. The slab is periodic in its plane, so two bonded atoms may be printed a cell apart. The minima and saddles are r²SCAN+rVV10's.", "the path's start": "Si42 6.86 9.42 13.76; Si47 9.60 12.17 13.72; Si54 10.41 8.61 14.92; Si55 8.73 10.31 14.86; H79 8.50 10.60 16.32; Mo81 7.43 11.81 17.70; O82 7.68 12.89 16.43; Cl83 6.29 12.95 19.25; Cl84 9.53 12.13 18.61; Cl85 5.49 10.96 16.65; Cl86 7.62 9.59 18.52", "the saddle": "Si42 6.82 9.42 13.79; Si47 9.59 12.16 13.69; Si54 10.43 8.59 14.93; Si55 8.75 10.30 14.84; H79 9.35 10.74 16.53; Mo81 7.48 11.11 17.19; O82 7.50 12.46 16.18; Cl83 7.44 11.96 19.29; Cl84 10.06 11.26 17.77; Cl85 5.24 10.74 17.01; Cl86 7.78 8.77 17.55", "the path's end": "Si42 6.84 9.42 13.78; Si47 9.59 12.14 13.71; Si54 10.42 8.60 14.94; Si55 8.74 10.32 14.94; H79 10.08 9.93 18.08; Mo81 7.44 11.09 17.05; O82 7.70 12.60 16.36; Cl83 7.66 11.61 19.26; Cl84 10.55 11.08 17.71; Cl85 5.23 10.79 16.83; Cl86 8.02 8.79 17.58"}, "notes_on_the_results": {"doubts": ["The path's start lies 0.51 eV above the adsorbed complex. No path up to it was converged, so a higher saddle may lie there. Or a much easier way may start from that complex.", "A lower electronic state turned up at the path's start, and was relaxed there. The path itself was followed in a higher one."]}, "run_times": ["search for the step's paths with the learned potential PET-MAD and D3(BJ) (86 atoms): 2,961 s on 16 vCPUs (AMD EPYC).", "first guesses at the step's saddles with the learned potential PET-MAD and D3(BJ) (86 atoms): 330 s on 16 vCPUs (AMD EPYC).", "searches for saddles and their ends with a learned potential, and not DFT, 3 runs (86 atoms): 11 to 161 s each on one shared H100.", "turning groups about their bonds, with no energies: 2 s on 4 vCPUs (AMD EPYC).", "relaxations with a learned potential, and not DFT, 2 runs (84 to 86 atoms): 23 to 27 s each on one shared H100.", "checks of the proposed structures with the learned potential PET-MAD and D3(BJ), 2 runs (86 atoms): 58 to 156 s each on 8 vCPUs (AMD EPYC).", "r²SCAN+rVV10 relaxation in our DFT code, with the learned potential PET-MAD choosing the steps, 15 runs (80 to 86 atoms): 29 to 542 s each on 16 vCPUs (AMD EPYC, Intel Xeon).", "r²SCAN+rVV10 single point in our DFT code, with a search for lower electronic states, 18 runs (80 to 86 atoms): 55 to 1,282 s each on 16 vCPUs (AMD EPYC, Intel Xeon).", "r²SCAN+rVV10 relaxation of a molecule in our DFT code, with the learned potential PET-MAD choosing the steps, 2 runs (2 to 6 atoms): 30 to 42 s each on 8 vCPUs (AMD EPYC, Intel Xeon).", "r²SCAN+rVV10 single point of a molecule in our DFT code, with a search for lower electronic states, 2 runs (2 to 6 atoms): 27 to 60 s each on 8 vCPUs (AMD EPYC).", "r²SCAN+rVV10 search for saddles and their ends in our DFT code, with the learned potential PET-MAD choosing the steps (86 atoms): 3,204 s on 16 vCPUs (Intel Xeon).", "search for the lowest product with the learned potential PET-MAD and D3(BJ) (86 atoms): 232 s on 16 vCPUs (AMD EPYC).", "rev-vdW-DF2 single point in our DFT code, with a search for lower electronic states, 2 runs (80 to 84 atoms): 41 to 118 s each on 16 vCPUs (AMD EPYC).", "RPBE single point in our DFT code, with a search for lower electronic states, 2 runs (80 to 84 atoms): 24 to 141 s each on 16 vCPUs (AMD EPYC).", "HSE06-D3(BJ) single point in our DFT code, with a search for lower electronic states, 2 runs (80 to 84 atoms): 13 to 28 s each on one H200.", "rev-vdW-DF2 single point of a molecule in our DFT code, with a search for lower electronic states, 2 runs (2 to 6 atoms): 22 to 39 s each on 8 vCPUs (AMD EPYC).", "RPBE single point of a molecule in our DFT code, with a search for lower electronic states, 2 runs (2 to 6 atoms): 7 to 21 s each on 8 vCPUs (AMD EPYC).", "HSE06-D3(BJ) single point of a molecule in our DFT code, with a search for lower electronic states, 2 runs (2 to 6 atoms): 19 to 33 s each on 8 vCPUs (AMD EPYC).", "rev-vdW-DF2 single points on 4 structures in our DFT code, with a search for lower electronic states (86 atoms): 585 s on 16 vCPUs (AMD EPYC).", "RPBE single points on 4 structures in our DFT code, with a search for lower electronic states (86 atoms): 349 s on 16 vCPUs (AMD EPYC).", "HSE06-D3(BJ) single points on 4 structures in our DFT code, with a search for lower electronic states (86 atoms): 110 s on one H200.", "r²SCAN+rVV10 force constants by finite differences in our DFT code, 5 runs (80 to 86 atoms): 297 to 5,782 s each on 16 vCPUs (AMD EPYC).", "r²SCAN+rVV10 force constants by finite differences in our DFT code, 2 runs (2 to 6 atoms): 31 to 194 s each on 8 vCPUs (AMD EPYC).", "single points of a molecule or a capped cluster in HSE06-D3(BJ), ωB97M-V, r²SCAN+rVV10, in a triple-zeta basis, in our DFT code, 6 runs (2 to 20 atoms): 3 to 47 s each on 8 vCPUs (AMD EPYC).", "CCSD(T) of a molecule or a capped cluster in a triple-zeta basis, with MP2 in a quadruple-zeta one, in our DFT code, 2 runs (2 to 14 atoms): 3 to 60 s each on 8 vCPUs (AMD EPYC).", "CCSD(T) of a molecule or a capped cluster in a triple-zeta basis, with MP2 in a quadruple-zeta one, in our DFT code (6 atoms): 39 s on 16 vCPUs (AMD EPYC).", "CCSD(T) of a molecule or a capped cluster in a triple-zeta basis, with MP2 in a quadruple-zeta one, in our DFT code, 3 runs (18 to 20 atoms): 83 to 183 s each on 32 vCPUs (AMD EPYC, Intel Xeon)."]}